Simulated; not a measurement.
{"formula": "MnPt7Si2", "space_group": "I4/mmm", "property": "magnetic moments under pressure", "method": {"name": "r²SCAN, from cells of slightly less and more volume with the shape and atoms relaxed, at 0 K", "program": "dft", "known_error": "In our tests of r²SCAN on three strongly magnetic metals, the net moment's fall with pressure was within 12% of the measured one in two of them, but three times too small in YFe₂, and in 29 crystals whose d ln m/d ln V was 1 or more, another meta-GGA found no magnetic order in half, and typically differed by a factor of two in the rest."}, "notes": ["The values leave out spin–orbit coupling.", "The remaining notes are on the crystal's structure and ground state.", "r²SCAN can give a metal moments that are too large, or that the real one lacks, and can choose the wrong order."], "structure": {"cell": {"a": 3.954, "c": 19.564}, "sites": [["Mn", "2a", 0, 0, 0], ["Pt", "2b", 0, 0, 0.5], ["Pt", "4d", 0, 0.5, 0.25], ["Pt", "8g", 0, 0.5, 0.1024], ["Si", "4e", 0, 0, 0.3258]], "relaxed_in": "r²SCAN", "starting_structure": "a guess, made by putting other elements into another crystal's structure, and relaxing or resizing it with learned potentials"}, "values": {"log_moment_slope_with_log_volume": 0.26, "hydrostatic_bulk_modulus_GPa": 223}, "ground_state": {"method": "r²SCAN", "program": "dft", "energy_above_hull_meV_per_atom": 0, "magnetic_order": "antiferromagnetic"}, "notes_on_the_results": {"notes": ["With 2% less and more volume (steps of 0.02 in ln V), and the shape and atoms relaxed, in the same magnetic order, the pressure changes by +4.68 and −4.22 GPa, which is a bulk modulus of 223 GPa. Each 1% of volume changes a by 0.32% and c by 0.37%.", "The integral of the spin density's size, which is 0.50 μB per atom, changes by −0.52% when squeezed and by +0.51% when stretched, so d ln m/d ln V is 0.26."]}, "run_times": {"this_property": ["r²SCAN relaxation in a fixed cell, 5 runs (20 atoms, 324 k-points, spin-polarised): from 33 s (2 steps) to 43 s (3 steps) on 16 vCPUs (AMD EPYC), summing to 3.2 min."]}}